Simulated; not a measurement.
{"formula": "TaNbRu2Sb2", "space_group": "Pm", "property": "orbital make-up of the electronic states", "method": {"name": "r²SCAN, with Löwdin's projections of the states", "program": "our DFT code", "known_error": "In our tests on 61 crystals, our DFT code and VASP agreed within 0.05 eV on a centre and 1 point on a share nine times in ten, but another choice of orbitals often changes a share by 10 to 60% of itself, and typically moves a centre by 0.1 eV, or by 0.3 for an early metal's d and 0.7 for a metal's p."}, "notes": ["Our DFT code projects the states on free atoms' orbitals, made orthogonal by Löwdin's method, and our own script averages over energy, so counts and shares are approximate.", "A shell's centre is the mean energy of the middle 80% of its filled states, over all its element's atoms, and its marks are the means around their 10% and 90% points. Its count includes its share of the bonds, so a formally empty shell has one too.", "Energies are from the valence-band top, and states are counted down to −12 eV, or −17 for Ta 5d, Nb 4d, Sb 5s and Sb 5p. A shell may have gaps between its marks, so its centre is a mean and needn't be a level. Weight in a distant band can pull a mark far out, and the centre too.", "The shares of the highest filled and the lowest empty state are means over any states that are degenerate with them. Those within 0.3 eV can differ, since a flatter band nearby can outweigh that state.", "The rest of the states lies in shells that aren't named, such as most elements' outer s, or in no orbital, as between the atoms. Most metals' empty p shells aren't projected on, so their neighbours' counts and shares take in part of that weight.", "These states are calculated without spin–orbit coupling, which would split Sb 5p and Ta 5d."], "caution": "The crystal's structure or ground state is in some doubt; see the notes after the results.", "structure": {"cell": {"a": 8.709, "b": 4.354, "c": 13.063, "beta": 109.47}, "sites": [["Ta", "1a", 0, 0, 0], ["Ta", "1a", 0.2499, 0, 0.5], ["Ta", "1a", 0.5, 0, 0.0001], ["Ta", "1b", 0.125, 0.5, 0.75], ["Nb", "1a", 0.7503, 0, 0.5003], ["Nb", "1b", 0.3749, 0.5, 0.2501], ["Nb", "1b", 0.6252, 0.5, 0.7503], ["Nb", "1b", 0.8751, 0.5, 0.25], ["Ru", "1a", 0.1876, 0, 0.8751], ["Ru", "1a", 0.437, 0, 0.3753], ["Ru", "1a", 0.6877, 0, 0.8756], ["Ru", "1a", 0.9383, 0, 0.3753], ["Ru", "1b", 0.0623, 0.5, 0.1245], ["Ru", "1b", 0.3118, 0.5, 0.625], ["Ru", "1b", 0.5622, 0.5, 0.1245], ["Ru", "1b", 0.8134, 0.5, 0.6255], ["Sb", "1a", 0.125, 0, 0.25], ["Sb", "1a", 0.3748, 0, 0.7501], ["Sb", "1a", 0.6249, 0, 0.25], ["Sb", "1a", 0.8754, 0, 0.7503], ["Sb", "1b", 0.0004, 0.5, 0.5002], ["Sb", "1b", 0.25, 0.5, -0.0001], ["Sb", "1b", 0.4998, 0.5, 0.5002], ["Sb", "1b", 0.75, 0.5, 0.0001]], "relaxed_in": "r²SCAN", "starting_structure": "a calculated one from the Open Quantum Materials Database"}, "values": {"filled_shells": {"Ta 5d": {"electrons_per_atom": 3.8, "centre_eV": -2.15, "lower_mark_eV": -5.4, "upper_mark_eV": -0.6}, "Nb 4d": {"electrons_per_atom": 4.1, "centre_eV": -2.08, "lower_mark_eV": -5.2, "upper_mark_eV": -0.6}, "Ru 4d": {"electrons_per_atom": 7.5, "centre_eV": -2.43, "lower_mark_eV": -4.5, "upper_mark_eV": -0.9}, "Sb 5s": {"electrons_per_atom": 1.4, "centre_eV": -10.14, "lower_mark_eV": -10.7, "upper_mark_eV": -6.6}, "Sb 5p": {"electrons_per_atom": 3.4, "centre_eV": -3.62, "lower_mark_eV": -5.4, "upper_mark_eV": -0.8}}, "shares_within_0.3_eV_of_the_valence_band_top_percent": {"Ru 4d": 50, "Nb 4d": 15, "Sb 5p": 14, "Ta 5d": 14, "the rest": 7}, "shares_within_0.3_eV_of_the_conduction_band_bottom_percent": {"Nb 4d": 56, "Ta 5d": 35, "Sb 5p": 3, "Ru 4d": 3, "the rest": 3}, "shares_of_the_highest_filled_state_percent": {"Ru 4d": 54, "Nb 4d": 14, "Sb 5p": 13, "Ta 5d": 12, "the rest": 7}, "shares_of_the_lowest_empty_state_percent": {"Nb 4d": 68, "Ta 5d": 30, "the rest": 2}}, "ground_state": {"method": "r²SCAN", "program": "our DFT code", "energy_above_hull_meV_per_atom": 0, "magnetic_order": "none"}, "notes_on_the_results": {"notes": ["The remaining notes are on the crystal's structure and ground state.", "Without spin–orbit coupling, a narrow gap in r²SCAN of a compound of Sb, Te, Hg or Tl can be too wide as well as too narrow."]}, "run_times": {"this_property": ["Our DFT code, r²SCAN single point with density of states (24 atoms, 84 k-points, 455-point k-mesh for the density of states): 4.2 min on 16 vCPUs (AMD EPYC)."]}}